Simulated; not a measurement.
{"series": "Core levels of the products of the adsorption of compounds of S on bare C54-TiSi₂(001)", "what_changes": "the ligands", "about": "These values are gathered from the members' own records, and the series may have further members that aren't given here. A pair of members is compared in the methods that have both. The methods disagree on it if two put it in opposite orders, each by more than any stated margin, and it's otherwise too close to tell if one is within that margin. Signs are counted likewise. A percentage is null where the mean size is within the margin. Agreement between methods doesn't show that they're right.", "quantities": [{"quantity": "shift of the named atom's line from the free molecule's, in eV", "methods_and_checks": ["Plane-wave PAW DFT in VASP 6.6.1, as the difference of total energies with and without a core hole, corrected on a surface for the hole's periodic images. Each functional takes the same structure, which r²SCAN+rVV10 in our DFT code relaxed, mostly from a learned potential's proposal. Each element's binding energies are tied to one measured line, so the functionals' agreement on their size shows little, and it's their changes between members that test them. The runs have a frozen core, and on our test molecules r²SCAN's 2p shifts of Al, Si, P and S were on average 6 to 7% larger than all-electron PySCF's, by up to 0.6 eV, and some metals' were off by as large a share or more. A small shift whose initial- and final-state parts nearly cancel can be off by a larger one. A member with unlike atoms of an element gives the sort that its note names. Unless the quantity names an element, that atom can be of another element from one member to the next, as the one that binds comes first. Outside metals each face has its own zero, its vacuum level, so a change of binding energy between faces includes that of their potentials, and spectra wouldn't show it as it stands. Members can differ in their site and coverage, and their own records have the known errors."], "members": [{"member": "SOCl2", "note": "2p3/2 of Cl, bonded to Ti of the surface; counted from free SOCl2's Cl bonded to S; its sort is unchecked against measurements", "r²SCAN": -4.72, "RPBE": -4.69, "PBEsol": -4.56}, {"member": "SF4", "note": "2p3/2 of S, bonded to 2 Si and Ti of the surface; counted from free SF4's S bonded to 4 F; its sort is unchecked against measurements", "r²SCAN": -11.5, "RPBE": -11.19, "PBEsol": -10.98}, {"member": "SF6", "note": "2p3/2 of S in F3S, bonded to 3 F, and to Si of the surface; counted from free SF6's S bonded to 6 F; its sort is unchecked against measurements", "r²SCAN": -9.78, "RPBE": -9.53, "PBEsol": -9.35}], "agreement": {"margin": 0.1, "all methods": {"on_each_member's_sign": {"agree": 3, "disagree": 0}, "on_each_pair's_order": {"agree": 3, "disagree": 0}}, "RPBE against r²SCAN": {"on_each_member's_sign": {"agree": 3, "disagree": 0}, "on_each_pair's_order": {"agree": 3, "disagree": 0}, "mean_difference": 0.197, "mean_absolute_difference_as_percent_of_the_mean_size": 2.3, "mean_absolute_difference_in_changes_between_members_as_percent_of_their_mean_size": 4.1}, "PBEsol against r²SCAN": {"on_each_member's_sign": {"agree": 3, "disagree": 0}, "on_each_pair's_order": {"agree": 3, "disagree": 0}, "mean_difference": 0.37, "mean_absolute_difference_as_percent_of_the_mean_size": 4.3, "mean_absolute_difference_in_changes_between_members_as_percent_of_their_mean_size": 5.3}}}, {"quantity": "S 2p3/2 binding energy from the Fermi level, in eV", "methods_and_checks": ["Plane-wave PAW DFT in VASP 6.6.1, as the difference of total energies with and without a core hole, corrected on a surface for the hole's periodic images. Each functional takes the same structure, which r²SCAN+rVV10 in our DFT code relaxed, mostly from a learned potential's proposal. Each element's binding energies are tied to one measured line, so the functionals' agreement on their size shows little, and it's their changes between members that test them. The runs have a frozen core, and on our test molecules r²SCAN's 2p shifts of Al, Si, P and S were on average 6 to 7% larger than all-electron PySCF's, by up to 0.6 eV, and some metals' were off by as large a share or more. A small shift whose initial- and final-state parts nearly cancel can be off by a larger one. A member with unlike atoms of an element gives the sort that its note names. Unless the quantity names an element, that atom can be of another element from one member to the next, as the one that binds comes first. Outside metals each face has its own zero, its vacuum level, so a change of binding energy between faces includes that of their potentials, and spectra wouldn't show it as it stands. Members can differ in their site and coverage, and their own records have the known errors."], "members": [{"member": "SOCl2", "note": "2p3/2 of S, bonded to 2 Si and Ti of the surface; its sort is unchecked against measurements", "r²SCAN": 162.15, "RPBE": 162.15, "PBEsol": 162.23}, {"member": "SF4", "note": "2p3/2 of S, bonded to 2 Si and Ti of the surface; its sort is unchecked against measurements", "r²SCAN": 162.14, "RPBE": 162.15, "PBEsol": 162.23}, {"member": "SF6", "note": "2p3/2 of S in F3S, bonded to 3 F, and to Si of the surface; its sort is unchecked against measurements", "r²SCAN": 166.55, "RPBE": 166.37, "PBEsol": 166.38}], "agreement": {"margin": 0.1, "all methods": {"on_each_member's_sign": {"agree": 3, "disagree": 0}, "on_each_pair's_order": {"agree": 2, "disagree": 0, "too_close_to_tell": 1}}, "RPBE against r²SCAN": {"on_each_member's_sign": {"agree": 3, "disagree": 0}, "on_each_pair's_order": {"agree": 2, "disagree": 0, "too_close_to_tell": 1}, "mean_difference": -0.0567, "mean_absolute_difference_as_percent_of_the_mean_size": 0.0, "mean_absolute_difference_in_changes_between_members_as_percent_of_their_mean_size": 4.3}, "PBEsol against r²SCAN": {"on_each_member's_sign": {"agree": 3, "disagree": 0}, "on_each_pair's_order": {"agree": 2, "disagree": 0, "too_close_to_tell": 1}, "mean_difference": 0.0, "mean_absolute_difference_as_percent_of_the_mean_size": 0.1, "mean_absolute_difference_in_changes_between_members_as_percent_of_their_mean_size": 5.9}}}, {"quantity": "shift from the substrate's own line, of a surface atom that the species has changed, in eV", "methods_and_checks": ["Plane-wave PAW DFT in VASP 6.6.1, as the difference of total energies with and without a core hole, corrected on a surface for the hole's periodic images. Each functional takes the same structure, which r²SCAN+rVV10 in our DFT code relaxed, mostly from a learned potential's proposal. Each element's binding energies are tied to one measured line, so the functionals' agreement on their size shows little, and it's their changes between members that test them. The runs have a frozen core, and on our test molecules r²SCAN's 2p shifts of Al, Si, P and S were on average 6 to 7% larger than all-electron PySCF's, by up to 0.6 eV, and some metals' were off by as large a share or more. A small shift whose initial- and final-state parts nearly cancel can be off by a larger one. A member with unlike atoms of an element gives the sort that its note names. Unless the quantity names an element, that atom can be of another element from one member to the next, as the one that binds comes first. Outside metals each face has its own zero, its vacuum level, so a change of binding energy between faces includes that of their potentials, and spectra wouldn't show it as it stands. Members can differ in their site and coverage, and their own records have the known errors."], "members": [{"member": "SOCl2", "note": "2p3/2 of surface Ti bonded to 6 Si, and to O of the species; its sort is unchecked against measurements", "r²SCAN": 0.81, "RPBE": 0.77, "PBEsol": 0.78}, {"member": "SF4", "note": "2p3/2 of surface Ti bonded to 8 Si, and to F of the species; its sort is unchecked against measurements", "r²SCAN": 1.13, "RPBE": 1.06, "PBEsol": 1.06}, {"member": "SF6", "note": "2p3/2 of surface Ti bonded to 8 Si, and to F of the species; its sort is unchecked against measurements", "r²SCAN": 1.11, "RPBE": 1.04, "PBEsol": 1.03}], "agreement": {"margin": 0.1, "all methods": {"on_each_member's_sign": {"agree": 3, "disagree": 0}, "on_each_pair's_order": {"agree": 2, "disagree": 0, "too_close_to_tell": 1}}, "RPBE against r²SCAN": {"on_each_member's_sign": {"agree": 3, "disagree": 0}, "on_each_pair's_order": {"agree": 2, "disagree": 0, "too_close_to_tell": 1}, "mean_difference": -0.06, "mean_absolute_difference_as_percent_of_the_mean_size": 5.9, "mean_absolute_difference_in_changes_between_members_as_percent_of_their_mean_size": 9.4}, "PBEsol against r²SCAN": {"on_each_member's_sign": {"agree": 3, "disagree": 0}, "on_each_pair's_order": {"agree": 2, "disagree": 0, "too_close_to_tell": 1}, "mean_difference": -0.06, "mean_absolute_difference_as_percent_of_the_mean_size": 5.9, "mean_absolute_difference_in_changes_between_members_as_percent_of_their_mean_size": 15.6}}}, {"quantity": "F 1s binding energy from the Fermi level, in eV", "methods_and_checks": ["Plane-wave PAW DFT in VASP 6.6.1, as the difference of total energies with and without a core hole, corrected on a surface for the hole's periodic images. Each functional takes the same structure, which r²SCAN+rVV10 in our DFT code relaxed, mostly from a learned potential's proposal. Each element's binding energies are tied to one measured line, so the functionals' agreement on their size shows little, and it's their changes between members that test them. The runs have a frozen core, and on our test molecules r²SCAN's 2p shifts of Al, Si, P and S were on average 6 to 7% larger than all-electron PySCF's, by up to 0.6 eV, and some metals' were off by as large a share or more. A small shift whose initial- and final-state parts nearly cancel can be off by a larger one. A member with unlike atoms of an element gives the sort that its note names. Unless the quantity names an element, that atom can be of another element from one member to the next, as the one that binds comes first. Outside metals each face has its own zero, its vacuum level, so a change of binding energy between faces includes that of their potentials, and spectra wouldn't show it as it stands. Members can differ in their site and coverage, and their own records have the known errors."], "members": [{"member": "SF4", "note": "1s of F, bonded to Si and Ti of the surface; its sort is unchecked against measurements", "r²SCAN": 685.16, "RPBE": 685.06, "PBEsol": 685.17}, {"member": "SF6", "note": "1s of F, bonded to Ti of the surface; its sort is unchecked against measurements", "r²SCAN": 683.83, "RPBE": 683.76, "PBEsol": 683.89}], "agreement": {"margin": 0.1, "all methods": {"on_each_member's_sign": {"agree": 2, "disagree": 0}, "on_each_pair's_order": {"agree": 1, "disagree": 0}}, "RPBE against r²SCAN": {"on_each_member's_sign": {"agree": 2, "disagree": 0}, "on_each_pair's_order": {"agree": 1, "disagree": 0}, "mean_difference": -0.085, "mean_absolute_difference_as_percent_of_the_mean_size": 0.0, "mean_absolute_difference_in_changes_between_members_as_percent_of_their_mean_size": 2.3}, "PBEsol against r²SCAN": {"on_each_member's_sign": {"agree": 2, "disagree": 0}, "on_each_pair's_order": {"agree": 1, "disagree": 0}, "mean_difference": 0.035, "mean_absolute_difference_as_percent_of_the_mean_size": 0.0, "mean_absolute_difference_in_changes_between_members_as_percent_of_their_mean_size": 3.8}}}]}